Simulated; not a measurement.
{"film": "Ni", "face": "Ni(111)", "precursor": "NiCl2", "co_reactants": ["H2O"], "about": "A calculated cycle of thermal atomic layer deposition (ALD), in growth on one face of the film itself, so it says nothing of nucleation on another material. Its values are calculated, and use a measurement only where they say so. The precursor and the process may never have been tried, and volatility wasn't calculated. * marks an adsorbed species, (g) a gas and (s) a solid. Formulas show which atoms are joined, and no multiple bonds.", "caveat": "In rev-vdW-DF2's tests of this slab with Cl, CO and an adatom, a finer k-mesh than the energies' moved an energy of adsorption by up to 0.01 eV (0.8%), a wider cell (where the site was the same) by 0.007 eV (0.4%), and more held layers by 0.01 eV (0.6%), where the percentages are of those energies' mean size. r²SCAN+rVV10 makes the clean slab a stronger magnet than rev-vdW-DF2 does (0.81 μB an atom against 0.65), and can stand apart on it: counted from CH₄ and H₂, it puts a C atom 0.48 eV higher, against at most 0.13 on the pure metals without spin.", "series": ["Thermal ALD on Ni(111) with H2O, in which the metal's precursor changes", "Thermal ALD on Ni(111) from NiCl2, in which the co-reactant changes", "Thermal ALD from NiCl2 and H2O, in which the film or its face changes"], "conditions": "NiCl2 at 10 Pa for 2 s, then H2O at 100 Pa for 10 s, each followed by 5 s in vacuum. Single NiCl2 units are in equilibrium with larger molecules, which are taken to land as such units with no barrier.", "method": {"slab": "The slab was cut from the crystal at rev-vdW-DF2's lattice (a = 3.497 Å), and is 6.1 Å thick, with its lowest 50% of atoms held. It's a magnet in rev-vdW-DF2, with up to 0.7 μB on an atom, and the learned potentials that proposed its structures take no spin.", "dft": "Plane-wave PAW DFT in our DFT code. Each adsorbed fragment and each step was calculated alone on a slab about 11 to 14 Å wide. Learned potentials proposed poses and paths, and rev-vdW-DF2 gave the structures and the adsorbates' harmonic vibrations. r²SCAN+rVV10, optB88-vdW and RPBE are single points on those. optB88-vdW is close kin to rev-vdW-DF2, so their agreement shows little. RPBE has no dispersion, and can leave a molecule unbound on those structures, which acts as a false barrier to its landing, so its kinetics means little for bulky precursors.", "network": "The steps were listed by rule: the loss of each ligand, the scissions of small fragments, chosen transfers of H and of ligands, and the ways to volatile products. A step outside that list may be faster. A metal complex or silane that any of our cycles doses is taken only in the pose in which it lands, even where a step makes it on the face. Some have a form that is lower by 0.2 to about 2 eV, so such a step can be far too slow.", "rates": "Harmonic transition-state theory, on the adsorbates' own modes less a saddle's lowest, with those under 50 cm⁻¹ raised to that, and ideal gases with their full entropy. There's no tunnelling, and equivalent paths count once. Diffusion and a molecule's landing in its adsorbed state are assumed to have no barrier. An atom joins or leaves a solid, with no barrier, as a bare adatom. On a flat face a lone one usually lies well above the solid, so the last ligand may leave more easily at a real step or island. A metal atom can also do so with one of the face's O, as at a kink, and in a further run with one halogen. Either can give etching, which may or may not be real. Where DFT's layers of a compound film's own elements, or of Al or Zn, gather into islands, atoms also pass straight between those and the solids, which can speed etching as well as growth, though a step's values are a lone adatom's. Other atoms first have to leave theirs.", "simulation": "Our own mean-field rate equations, with 15 sites a nm² and nothing fitted to measurements, ran from the clean face for up to 100 cycles. Residues can go on building up for thousands, so even a growth that isn't marked as still changing may later fall, or stop. By-products never return, one with a metal, Si or B but no C or H leaves no faster than its vapour pressure in that functional allows (where it isn't also a reactant, and the calculated solids and 100 Pa of O2 can make it up; RPBE's is often many powers of ten above the others', and can give false etching), and the face keeps its structure. In a cycle, residues stay on top and block the face, and a solid that their chemical potentials favour is only noted. The precursor was also run by itself, on the steps that all its cycles on this face share, and once more with its metal's carbides, nitrides, oxides and phosphides free to grow and one atomic layer of the film within reach. Any carbon of its own can also become graphite, with no barrier, in a third such run, and in no other. In those three its own O, and its N except on a nitride, are crowded as its other fragments are. No other solid has a surface of its own, so the model can miss the growth of an oxide that ends a real window. The cycles ended sooner only where they repeated exactly, or were very slow to integrate. Any others are marked as still changing if their deposit varied by over 5% plus 0.005 atoms a nm² in the last 30, unless they swing. A swing's mean can depend on the time steps. Bare foreign adatoms that are under 1e-20 a site name no solid, unless the face also holds islands of them, or bare carbon chains.", "crowding": "A fragment's binding weakens as in DFT's layers of it, or of one with the same two or more atoms other than H, and steeply beyond the densest, which a small cell can make too sharp for a large ligand. Any other, and NH3, is raised by the layer's spreading pressure times its van der Waals footprint, and if it's volatile by at most its binding. Any attraction in DFT's layers is left out, unless single atoms gather into islands. A gas with a calculated vapour pressure counts as volatile above 1e-4 Pa, a sharp switch that can itself start or stop the growth. Only this cycle's own layers lend their curves, so another cycle on this face may crowd the same fragment differently. A molecule that may lie on top of the layer takes almost no room, so one that evaporates slowly can pile up past a layer. A metal complex's saddle is raised as its reactants are, and any other by the mean of its two sides. There are no hydrogen bonds between unlike species, so NH3 and H2O are hindered too much. In 5678 of our rev-vdW-DF2 calculations of a fragment or a saddle in a layer of another, made after this rule was chosen, the mean rise was 0.52 eV, and 0.80 eV by this rule, whose mean error was 0.50 eV (77% of the rises' mean size). 40% of those layers were of O, CO, Cl or F, and 75% on pure metals. A full layer can jam, since a step's products need their whole size in it, which can give a false lack of growth. Growth can be very sensitive to those sizes: making one residue 7% smaller cut one cycle's a hundredfold, and giving fragments that differ only in H their own sizes, in place of one, moved some onsets by over 200 K, in several functionals alike. The model also assumes that H crowds only H, that bare metal atoms crowd only each other, that a co-reactant's own O, N, halogen, Si, B, Al or Zn species crowd only each other (but for O beside a halide or oxide precursor), and that all the rest crowd each other. In DFT's layers those groups do crowd each other. The assumption stands in for a real layer's defects and for reactions on top of it, so the groups' amounts can add up to more than a real face holds. One further run has a single group."}, "checks_against_measurements": ["This model missed our pass mark against published processes (70% of each outcome right, and temperatures within 50 K, better than guessing their median and 75% in order). So did an earlier version, whose cases guided its changes. It ran at its own doses, on flat faces, and is fitted to no case, but wasn't built blind to any. Growth counted, self-limited or not, at any temperature that the paper tried, unless one foreign solid stayed favoured. The figures are rev-vdW-DF2's. Its new cases are too few for a pass. Of 6 processes that grew the metal, it grew it in 3, but all of those are just old cases with one more dose. In 6 that grew an oxide or a nitride, it grew no metal, but nothing else either. For 7 precursors, its temperatures of decomposition were a mean 219 K from the published ones (42% of the absolute temperature; +162 K with its sign), or 120 K (23%; +40 K) if their carbon can become graphite, against 85 K for guessing their median. Many of the published ones are only upper bounds, and one is disputed. On the old cases, which are no test of the changes, it grew the metal in 19 of the 24 that did (RPBE in 4, and rev-vdW-DF2 in 2 if every adsorbate crowds every other), and wrongly in 3 of the 11 that didn't. It was off by 78 K (16%; +58 K) in 18 lowest reported temperatures of growth, against 47 K for guessing, and by 267 K (50%; +255 K) in 8 of decomposition, or 126 K (24%; +37 K) with graphite, against 86 K. Temperatures outside 50 to 650 °C count as those ends, and without graphite 9 of the 15 precursors didn't decompose below 650 °C. Most of the processes that grew the metal burn the ligands of Ru, Rh or Ir, and none confirms the model's growth from a chloride, or of a silicide or an aluminide.", "The model also missed our pass mark on published processes for Co, Cu, Ni, Pt, W and four nitrides, with no silicide or aluminide among them. They were listed beforehand, but the model was then changed after runs on closely related cycles, and a few weren't calculated. In rev-vdW-DF2 it grew the metal in 13 of 15 that did (7 if every adsorbate crowds every other, and 4 in RPBE), though two of those were only a Cu precursor's own decomposition. The count stayed at 13 until more of nitrogen's steps were added, which made it 14, but that came after these results had been seen, so the gain is no test. It grew the metal in just 2 of 12 more that had been set aside as poorer tests. It grew a conducting nitride in 2 of 10 that did, and only from 450 °C. Of 28 that gave an oxide, another nitride or nothing, it wrongly grew the conductor in 11 (4 with that crowding), and nothing in 14. With O₂ or O₃ as the only co-reactant, all 12 processes of Co, Cu, Ni and W really gave oxides, but it gave the metal in 7. It was off by a mean 122 K (23% of the absolute temperature; +89 K with its sign) in 11 lowest reported temperatures of growth, most of all on the nitrides, against 79 K for guessing their median. In 11 temperatures of decomposition, many only bounds and none on Cu or Ni, it was off by 264 K (51%; +264 K), or 135 K (26%; +84 K) with graphite, against 66 K. Those figures count as 650 °C the 2 that didn't grow below that, and the 7 that didn't decompose (1 with graphite).", "Against the tabulated enthalpies of 26 whole reactions of 12 precursors (halides, carbonyls and RuO₄), for each molecule of precursor, the mean absolute error was 1.57 eV (47% of the mean size) in rev-vdW-DF2, 1.59 (47%) in r²SCAN+rVV10, 1.94 (57%) in optB88-vdW and 1.76 (52%) in RPBE. Every one was too far uphill in every method, so the methods' spread doesn't show this error. VASP repeated three of them in all but RPBE, and was a further 0.05 to 0.36 eV uphill (2% to 13% of the error). In rev-vdW-DF2, 93 differences between them of over 0.3 eV (5.1 on average) were 15% off, and 95% had the right sign. So rev-vdW-DF2 missed our pass mark (0.5 eV and 15%). For 3 that burn two precursors' ligands, the mean absolute error was 5.53 eV (8.9% of the mean size) in rev-vdW-DF2, 4.46 (7.1%) in r²SCAN+rVV10, 5.67 (9.1%) in optB88-vdW and 4.88 (7.8%) in RPBE. So rev-vdW-DF2 missed our pass mark (the same).", "Against 15 barriers of small molecules on Ru, Rh, Ir and NiAl, derived from measurements (three are those of functionals that match molecular beams, one of them RPBE), the mean absolute error was 0.41 eV (46% of the mean size) in rev-vdW-DF2, 0.50 (55%) in r²SCAN+rVV10, 0.35 (39%) in optB88-vdW and 0.16 (18%) in RPBE. On average rev-vdW-DF2 put the 7 from the gas 0.56 eV (77%) too low, the 5 splittings on the surface 0.29 eV (31%) too low and the 3 recombinations 0.28 eV (22%) too high. In rev-vdW-DF2, 29 differences between them of over 0.2 eV (0.87 on average) were 58% off, and 86% had the right sign. So rev-vdW-DF2 missed our pass mark (0.2 eV and 25%, with differences under 50% off and 85% right in sign). RPBE met it. Trends between faces are barely tested. No measured case had a halogen, a precursor or a large ligand, or was on Mo or a silicide.", "Against 9 binding energies of H, O and small molecules on Ru, Rh and Ir, derived from measurements, the mean absolute error was 0.33 eV (29% of the mean size) in rev-vdW-DF2, 0.49 (43%) in r²SCAN+rVV10, 0.33 (29%) in optB88-vdW and 0.29 (25%) in RPBE. In rev-vdW-DF2, all of them were too strong. RPBE's error is mostly that of NH₃ and two alkanes, which it binds too weakly or not at all. In rev-vdW-DF2, 7 differences between them of over 0.2 eV (0.61 on average) were 25% off, and 100% had the right sign. So rev-vdW-DF2 missed our pass mark (0.2 eV and 25%, with differences under 50% off and 85% right in sign). Trends between faces are barely tested. No measured case had a halogen, a precursor or a large ligand, or was on Mo or a compound."], "this_network": {"fragments": 12, "steps": {"with a saddle": 9, "with an estimated top": 3, "dropped, since a fragment of theirs falls apart by itself": 1}, "layers": 4}, "how_steps_are_given": "Each functional's list is the reaction energy and the barrier (electronic, in eV), and log10 of the rate constant per second at 200, 300 and 400 °C. All are for the bare face, and count from reactants that lie apart, so crowding changes them. A rate is the constant times each reactant's coverage, and a landing's is for one site at its dose's pressure. The bonds and the prefactor are rev-vdW-DF2's, and the prefactor goes with the electronic barrier at 300 °C. The lists of fastest steps rank only scissions, chosen transfers and desorption, and not additions or most other reverse steps, which may be faster.", "cycle": {"simulation": "rev-vdW-DF2's at 375 °C", "outcome": "unlimited growth, with solid NiO favoured", "its last cycle's balance for each Ni atom, to two figures, without traces but with side reactions, which an endless supply of gas can make huge": "0.98 NiCl2(g) + 2.8 H2O(g) → Ni(s) + 0.16 Cl2(g) + 1.9 H2(g) + 1.4 O2(g) + 1.7 HCl(g)", "route": "One closed route along that cycle's net flows, for one unit of Ni. Others run beside it, so its net reaction needn't be the balance.", "net": {"reaction": "NiCl2(g) + H2O(g) → Ni(s) + 1/2 O2(g) + 2 HCl(g)", "electronic energy, and free energy at 200, 300 and 400 °C with each gas at 1 bar, in eV": {"rev-vdW-DF2": [1.0, 0.7, 0.67, 0.64], "r²SCAN+rVV10": [1.41, 1.11, 1.09, 1.06], "optB88-vdW": [1.11, 0.82, 0.79, 0.76], "RPBE": [1.4, 1.1, 1.08, 1.05]}, "agreement": "The functionals agree on the sign at 300 °C, where they differ by up to 0.42 eV, or 46% of its mean size.", "by_other_methods": {"about": "Enthalpy at 298 K, partly from measurement. The gases and the solid's free atoms are in each method, in Gaussians, with rev-vdW-DF2's vibrations. The atoms condense by their elements' measured enthalpies of sublimation (CRC Handbook, 2000), and a compound forms from its elements in rev-vdW-DF2. It has no spin–orbit coupling, whose lowering of a heavy atom would put deposition further downhill. No rate or simulation uses it. Against the tabulated enthalpies of 12 reductions of gaseous halides and oxides by H₂, the mean absolute error was 0.46 eV (20% of the mean size) in ωB97M-V, 0.55 (23%) in ωB97M(2) and 0.35 (15%) in CCSD(T). So ωB97M-V missed our pass mark (0.5 eV and 15%). On the 26 reactions by which the slabs' methods were checked, the mean absolute error was 0.72 eV (21% of the mean size) in ωB97M-V, 0.85 (25%) in ωB97M(2) and 0.32 (9.4%) in CCSD(T). On the 3 that burn ligands, the mean absolute error was 1.68 eV (2.7% of the mean size) in ωB97M-V, 1.68 (2.7%) in ωB97M(2) and 0.32 (2.1%) in CCSD(T) (on the 1 that gave a value). No scored case had Rh or Ir. The double hybrid ωB97M(2) can break down on Ni and Co complexes: it gives 4.0 eV for Ni(CO)4 → Ni + 4 CO, over twice CCSD(T)'s 1.9. No scored case had Co.", "enthalpy_at_25_°C_eV": {"CCSD(T)": 1.33, "ωB97M-V": 1.23, "ωB97M(2)": 1.42}}}, "doses": [{"dose": "NiCl2", "sum": "NiCl2(g) + O* → Ni(s) + 1/2 O2(g) + 2 Cl*", "steps": [{"step": "NiCl2(g) → NiCl2*", "rev-vdW-DF2": [-3.18, 0.0, 3.4], "r²SCAN+rVV10": [0.0], "optB88-vdW": [-3.14, 0.0, 3.5], "RPBE": [-1.83, 0.0, 3.9]}, {"step": "NiCl2* → NiCl* + Cl*", "rev-vdW-DF2": [0.14, 0.32, 9.3, 9.8, 10.3], "r²SCAN+rVV10": [0.07, 0.27, 9.8, 10.3, 10.6], "optB88-vdW": [0.14, 0.32, 9.3, 9.9, 10.3], "RPBE": [0.12, 0.31, 9.4, 10.0, 10.4], "bonds_at_the_saddle": "Ni–Cl 2.81 Å", "log10_prefactor": 12.7}, {"step": "NiCl* → Ni* + Cl*", "rev-vdW-DF2": [0.01, 0.23, 9.9, 10.4, 10.7], "r²SCAN+rVV10": [-0.02, 0.14, 10.9, 11.2, 11.4], "optB88-vdW": [0.05, 0.28, 9.5, 10.0, 10.4], "RPBE": [0.12, 0.37, 8.5, 9.1, 9.6], "bonds_at_the_saddle": "Ni–Cl 2.77 Å", "log10_prefactor": 12.4}, {"step": "2 O* → O2*, with no saddle by assumption", "times": "1/2", "note": "Many starts of O2* fell apart as they relaxed on the learned potential PET-MAD, so the simulation lets it split and rejoin with no saddle, beside any path that has one. DFT didn't test that.", "reaction_energy_eV": {"rev-vdW-DF2": 3.28, "r²SCAN+rVV10": 3.46, "optB88-vdW": 3.27, "RPBE": 3.09}}, {"step": "O2* → O2(g)", "times": "1/2", "rev-vdW-DF2": [1.67, 1.67, -0.8, 2.2, 4.2], "r²SCAN+rVV10": [1.82, 1.82, -2.5, 0.8, 3.1], "optB88-vdW": [1.73, 1.73, -1.4, 1.7], "RPBE": [0.91, 0.91, 7.3, 8.9, 10.0], "log10_prefactor": 16.9}, {"step": "Ni* → Ni(s)", "reaction_energy_eV": {"rev-vdW-DF2": -1.17, "r²SCAN+rVV10": -1.26, "optB88-vdW": -1.11, "RPBE": -1.05}}]}, {"dose": "H2O", "sum": "H2O(g) + 2 Cl* → 2 HCl(g) + O*", "steps": [{"step": "H2O(g) → H2O*", "rev-vdW-DF2": [-0.44, 0.0, 5.3, 5.2, 5.2], "r²SCAN+rVV10": [-0.59, 0.0, 5.3, 5.2, 5.2], "optB88-vdW": [-0.46, 0.0, 5.3, 5.2, 5.2], "RPBE": [-0.05, 0.0, 3.5, 3.6]}, {"step": "H2O* + O* → 2 OH*", "rev-vdW-DF2": [-0.25, 0.35, 8.7, 9.2, 9.6], "r²SCAN+rVV10": [-0.7, 0.13, 11.0, 11.1, 11.2], "optB88-vdW": [-0.26, 0.33, 8.9, 9.4, 9.8], "RPBE": [0.01, 0.45, 7.6, 8.3, 8.8], "bonds_at_the_saddle": "O–H 1.65 Å, H–O 1.02 Å", "log10_prefactor": 12.3}, {"step": "Cl* + OH* → HCl* + O*", "times": "2", "note": "Its top isn't a converged saddle, but is held where a learned potential's was.", "rev-vdW-DF2": [1.47, 1.47, -0.9, 1.6, 3.3], "r²SCAN+rVV10": [1.93, 1.93, -4.7, -1.5, 0.6], "optB88-vdW": [1.44, 1.44, -0.6, 1.8, 3.4], "RPBE": [1.23, 1.26, 0.6, 2.8, 4.3], "log10_prefactor": 14.5}, {"step": "HCl* → HCl(g)", "times": "2", "rev-vdW-DF2": [0.23, 0.23, 11.3, 11.6, 11.8], "r²SCAN+rVV10": [0.32, 0.32, 10.4, 10.8, 11.1], "optB88-vdW": [0.26, 0.26, 11.0, 11.4, 11.6], "RPBE": [-0.19, 0.0, 13.0, 13.1, 13.1], "log10_prefactor": 13.7}]}]}, "competing_reactions": {"fastest_steps_of_each_reactant_and_ligand": {"NiCl2*": [{"step": "NiCl2* → NiCl* + Cl*", "values": "as above"}, {"step": "NiCl2* + H* → NiCl* + HCl*", "note": "Its top is the highest of several saddles.", "rev-vdW-DF2": [1.83, 1.87, -5.4, -1.8, 0.7], "r²SCAN+rVV10": [2.04, 2.1, -7.9, -3.9, -1.1], "optB88-vdW": [1.77, 1.78, -4.5, -1.0, 1.4], "RPBE": [1.53, 1.53, -1.3, 1.8, 3.9], "bonds_at_the_saddle": "Ni–Cl 3.53 Å, Cl–H 1.30 Å", "log10_prefactor": 14.6}, {"step": "NiCl2* → NiCl2(g)", "rev-vdW-DF2": [3.18, 3.18, -16.5, -10.7, -6.7], "r²SCAN+rVV10": [-17.1, -11.3, -7.2], "optB88-vdW": [3.14, 3.14, -16.1, -10.4, -6.4], "RPBE": [1.83, 1.83, -2.2, 1.1, 3.3], "log10_prefactor": 17.2}], "H2O*": [{"step": "H2O* → H2O(g)", "rev-vdW-DF2": [0.44, 0.44, 10.6, 11.2, 11.6], "r²SCAN+rVV10": [0.59, 0.59, 9.0, 9.9, 10.5], "optB88-vdW": [0.46, 0.46, 10.4, 11.0, 11.5], "RPBE": [0.05, 0.05, 13.0, 13.1, 13.1], "log10_prefactor": 15.1}, {"step": "H2O* + O* → 2 OH*", "values": "as above"}, {"step": "H2O* → OH* + H*", "rev-vdW-DF2": [-0.47, 0.92, 4.2, 5.6, 6.5], "r²SCAN+rVV10": [-0.73, 1.0, 3.4, 4.9, 6.0], "optB88-vdW": [-0.45, 0.95, 4.0, 5.4, 6.4], "RPBE": [-0.17, 1.01, 3.3, 4.8, 5.9], "bonds_at_the_saddle": "O–H 1.53 Å", "log10_prefactor": 13.7}]}, "the_precursor_alone": {"about": "One dose and purge of the precursor on the clean face at 400 °C, in rev-vdW-DF2's simulation.", "gases_given_off_less_taken_up_per_nm2": {"NiCl2(g)": -6.2, "Cl2(g)": 2.3, "[NiCl2]2(g)": -0.019}, "left_on_each_nm2": {"Cl*": 7.7}, "doubt": "For its gases to leave at 400 °C, the model's crowding has to weaken their binding: Cl2's by at least 2.2 eV. On a real face they may stay, or react in another way.", "one_of_its_routes": "NiCl2(g) → Ni(s) + 2 Cl*", "steps": [{"step": "NiCl2(g) → NiCl2*", "values": "as above"}, {"step": "NiCl2* → NiCl* + Cl*", "values": "as above"}, {"step": "NiCl* → Ni* + Cl*", "values": "as above"}, {"step": "Ni* → Ni(s)", "values": "as above"}]}, "by_thermodynamics": {"about": "Each reactant's most favourable overall reaction by itself or with the film, whatever its rate, among the calculated solids and this network's gases, by rev-vdW-DF2's free energy at 300 °C.", "NiCl2": {"reaction": "NiCl2(g) → NiCl2(s)", "electronic energy, and free energy at 200, 300 and 400 °C with each gas at 1 bar, in eV": {"rev-vdW-DF2": [-2.03, -1.04, -0.84, -0.64], "r²SCAN+rVV10": [-2.61, -1.61, -1.41, -1.22], "optB88-vdW": [-2.18, -1.18, -0.99, -0.79], "RPBE": [-0.91, 0.09, 0.29, 0.48]}, "agreement": "The functionals disagree on the sign at 300 °C, where they differ by up to 1.70 eV, or 193% of its mean size."}, "H2O": "none"}, "decomposition_in_the_gas": {"method": "Single points in Gaussian bases in our DFT code, on PBE0-D3(BJ) structures, for the single steps that a search with the learned potential OrbMol-v2 found likeliest. Saddles have transition-state theory's rates, and bonds that break without one a ceiling, from rejoining at every collision. The rates are for 10 Pa of the vapour in 100 Pa of N2, and are forward ones alone, so less is lost where the products rejoin. Surfaces, chains and routes of several steps aren't counted, and can be far faster. Against 5 measured rates of silanes' and aluminium alkyls' eliminations at high pressure, the rates were off by a mean factor of 18.1 in ωB97M-V, 19.8 in PBE0-D3(BJ) and 86.0 in r²SCAN-D4. As free-energy barriers, in ωB97M-V, 8 differences between them of over 0.2 eV (0.68 on average) were 29% off, and 100% had the right sign. So ωB97M-V missed our pass mark (tenfold, with differences under 50% off and 85% right in sign). No transition metal's rate was checked, nor the slowing at low pressure. These rates aren't in the simulation.", "NiCl2": {"fastest_at_400_°C": "NiCl2 → NiCl + Cl", "doubts": ["These are the rates of the route through single NiCl2 alone, and neither the vapour's rate nor a ceiling on it: at 300 °C it's mostly oligomers, which may decompose far faster by themselves."], "log10 of the calculated channels' forward rate per second at 200, 300 and 400 °C": {"ωB97M-V": [-29.8, -21.9, -16.8], "PBE0-D3(BJ)": [-31.4, -23.2, -17.9], "r²SCAN-D4": [-35.1, -26.2, -20.6], "ωB97M(2)": [-28.6, -20.9, -16.0], "CCSD(T)": [-32.5, -24.1, -18.7]}, "notes_on_the_results": {"doubts": ["The splitting of Ni2Cl4 isn't counted as decomposition. In ωB97M-V, under 0.1% of the formula units in 10 Pa are single NiCl2 at 100 °C, and 96.7% at 400 °C. The total lacks their reactions with each other, and the oligomers' own channels."]}}, "H2O": {"fastest_at_400_°C": "H2O → OH + H", "log10 of a ceiling on the calculated channels' forward rate per second at 200, 300 and 400 °C": {"ωB97M-V": [-45.4, -36.0, -29.4], "PBE0-D3(BJ)": [-44.1, -35.0, -28.5], "r²SCAN-D4": [-44.1, -34.9, -28.5], "ωB97M(2)": [-45.7, -36.3, -29.6], "CCSD(T)": [-45.7, -36.3, -29.6]}}}}, "simulated_growth": {"about": "Simulated every 25 °C. Growth is the metal's atoms a nm² in the last cycle, and counts from 0.15. It's unlimited, as in chemical vapour deposition, if it's over 30 or if a dose of the precursor by itself still deposits over a quarter as much after 200 to 1,900 s of it, on the shared steps, which lack any traps or routes that this cycle's add. That deposit may then still be changing, by tenfold or more. What one reactant deposits otherwise is named at about that share, and etching is a net loss of the metal. Such rates assume an endless supply of gas. Self-limited growth needn't be saturated, since the cycle may clear the residues that stop a reactant by itself. A window is where growth is self-limited, the metal's share of the deposit is within 9 at.% of the film's, the precursor doesn't go on depositing with its residues, and no foreign solid is named. One is named only if it's favoured at the end of every dose (in unlimited growth, of the precursor's), among the elements and the incomplete set of compounds, nearly all binary, that were calculated. The face also has to hold over one atom a nm² of each of its foreign elements, even if only in whole ligands, so a solid may be favoured within a window too. Of several, the one that gains most for each of its atoms is named, though another may be more stable. All four functionals put every checked deposition from a halide, a carbonyl or RuO4 too far uphill, by about half of its enthalpy's mean size, so a lack of growth, or etching, may be false even where they agree.", "doubt": "For this halide the functionals may err downhill. rev-vdW-DF2's enthalpy of NiCl2(g) → Ni(s) + Cl2(g) at 25 °C is 0.29 eV, 63% under CCSD(T)'s 0.78 (which uses the metal's measured sublimation), and optB88-vdW's is near it. So their growth, above all by the precursor alone, may be false or begin too cold. With no Hubbard U, rev-vdW-DF2 forms NiO from its elements with a static energy of -1.50 eV, 40% less in size than r²SCAN+rVV10's -2.51, so it may miss an oxide. In rev-vdW-DF2 NiCl2's dose is over 10,000 times its vapour pressure at 50 to 275 °C, so it would probably just condense there. The model doesn't let it, so any growth there may be false.", "rev-vdW-DF2": {"outcomes": {"50 to 150 °C": "no growth of Ni", "175 to 225 °C": "no growth of Ni, with solid NiCl2 favoured", "250 °C": "no growth of Ni", "275 to 350 °C": "no growth of Ni, with solid NiO favoured", "375 to 500 °C": "unlimited growth, with solid NiO favoured", "525 to 650 °C": "unlimited growth"}, "°C": [100, 150, 200, 250, 300, 350, 400], "Ni in a cycle": [0, 0, 0, 0.026, 0.02, 0.13, 0.53], "Ni from the precursor alone": [0.02, 0, 0, 0, 0.053, 0.41, 2.3], "still_changing_in_the_last_cycle": "250 °C", "at_350_°C_where_the_cycles_give_no_growth": {"left_on_each_nm2": {"O*": 9.4}, "most_limiting_step": "O2* → O2(g), in the dose and purge of NiCl2. Its barrier on the bare face is 1.67 eV. Made ten times faster both ways, it raises the growth a few cycles later from 0.13 to 0.34, the most of 9 tried that pile up no residue. Over the last 20 of 200 more cycles the mean growth is 0.34 with that haste, and 0.13 without."}}, "r²SCAN+rVV10": {"outcomes": {"50 to 225 °C": "no growth of Ni, with solid NiCl2 favoured", "250 to 375 °C": "no growth of Ni, with solid NiO favoured", "400 to 650 °C": "self-limited growth, with solid NiO favoured"}, "°C": [100, 150, 200, 250, 300, 350, 400], "Ni in a cycle": [0, 0, 0, 0.017, 0.0096, 0.057, 0.29], "Ni from the precursor alone": [0.013, 0, 0, 0, 0, 0, 0], "still_changing_in_the_last_cycle": "275 °C", "earlier_cycles_that_did_grow_where_the_last_doesn't,_if_ten_or_more": {"325 °C": 13}, "at_375_°C_where_the_cycles_give_no_growth": {"left_on_each_nm2": {"O*": 9.2, "Cl*": 0.06}, "most_limiting_step": "O2* → O2(g), in the dose and purge of NiCl2. Its barrier on the bare face is 1.82 eV. Made ten times faster both ways, it raises the growth a few cycles later from 0.14 to 0.4, the most of 7 tried that pile up no residue. Over the last 20 of 200 more cycles the mean growth is 0.4 with that haste, and 0.14 without."}}, "optB88-vdW": {"outcomes": {"50 to 200 °C": "no growth of Ni", "225 to 375 °C": "no growth of Ni, with solid NiO favoured", "400 to 600 °C": "unlimited growth, with solid NiO favoured", "625 to 650 °C": "unlimited growth"}, "°C": [100, 150, 200, 250, 300, 350, 400], "Ni in a cycle": [0, 0, 0, 0, 0.011, 0.068, 0.17], "Ni from the precursor alone": [0.017, 0, 0, 0, 0.028, 0.22, 1.1], "at_375_°C_where_the_cycles_give_no_growth": {"left_on_each_nm2": {"O*": 9.4}, "most_limiting_step": "O2* → O2(g), in the dose and purge of NiCl2. Its barrier on the bare face is 1.73 eV. Made ten times faster both ways, it raises the growth a few cycles later from 0.1 to 0.25, the most of 9 tried that pile up no residue. Over the last 20 of 200 more cycles the mean growth is 0.25 with that haste, and 0.1 without."}}, "RPBE": {"outcomes": {"50 to 625 °C": "no growth of Ni", "650 °C": "unlimited growth"}, "°C": [100, 150, 200, 250, 300, 350, 400], "Ni in a cycle": [0, 0, 0, 0, 0.0076, 0, 0], "Ni from the precursor alone": [0, 0, 0, 0, 0, 0, 0], "at_400_°C_where_the_cycles_give_no_growth": {"left_on_each_nm2": {"O*": 4.8}, "most_limiting_step": "2 Cl* → Cl2(g), in the dose and purge of NiCl2. Its barrier on the bare face is 3.50 eV. Made ten times faster both ways, it raises the growth a few cycles later from 0.0011 to 0.011, the most of 9 tried that pile up no residue. Over the last 20 of 200 more cycles the mean growth is 0.011 with that haste, and 0.0011 without."}}, "rev-vdW-DF2, if every adsorbate crowds every other": {"50 to 150 °C": "no growth of Ni", "175 to 225 °C": "no growth of Ni, with solid NiCl2 favoured", "250 to 275 °C": "no growth of Ni", "300 °C": "no growth of Ni, with solid NiO favoured", "325 °C": "no growth of Ni", "350 to 500 °C": "unlimited growth, with solid NiO favoured", "525 to 650 °C": "unlimited growth"}, "rev-vdW-DF2, if a metal atom can join or leave the film with one halogen, as at a kink": {"50 to 75 °C": "no growth of Ni", "100 to 225 °C": "no growth of Ni, with solid NiCl2 favoured", "250 to 325 °C": "no growth of Ni, with solid NiO favoured", "350 to 500 °C": "unlimited growth, with solid NiO favoured", "525 to 650 °C": "unlimited growth"}}, "one_simulated_cycle": {"about": "Cycle 5 of rev-vdW-DF2's simulation at 375 °C, on each nm². Only the largest amounts are given.", "doses": [{"dose": "NiCl2", "gases_given_off_less_taken_up": {"O2(g)": 0.33, "NiCl2(g)": -0.26, "Cl2(g)": 0.041}, "left_after_its_purge": {"O*": 8.8, "Cl*": 0.44}}, {"dose": "H2O", "gases_given_off_less_taken_up": {"H2O(g)": -0.7, "H2(g)": 0.49, "HCl(g)": 0.43, "O2(g)": 0.021}, "left_after_its_purge": {"O*": 9.4}}]}, "simulated_window_up_to_400_°C": {"rev-vdW-DF2": "none", "r²SCAN+rVV10": "none", "optB88-vdW": "none", "RPBE": "none", "agreement": "No functional has one.", "rev-vdW-DF2, if every adsorbate crowds every other": "none", "rev-vdW-DF2, if a metal atom can join or leave the film with one halogen, as at a kink": "none", "self-limited growth, without the window's other conditions": {"rev-vdW-DF2": "none", "r²SCAN+rVV10": "400 °C", "optB88-vdW": "none", "RPBE": "none"}}}